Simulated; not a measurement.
{"formula": "Na4AgF5", "space_group": "Immm", "property": "point defect", "of": {"defect": "interstitial Na"}, "method": {"name": "DD-RSH-CAM supercell at one k-point, with the atoms held where r²SCAN left them after a search in PBEsol, and corrected for its size", "program": "VASP 6.6.1, with our DFT code for the band gap and the permittivities, and pydefect 0.10.1 for the correction"}, "notes": ["Charges from +1 to −1 were calculated, in a supercell of 60 atoms whose images lie 9.8 Å apart. There, at one mean-value k-point, away from Γ, VASP relaxed seven defect structures with PBEsol, and then, with r²SCAN, the best at each charge that the defect held. A relaxation stops, often at its first step in the second functional, once it is predicted to gain under 4 meV more in the first or 8 meV in the second, and that gain is counted. One that runs out of steps may have up to 50 meV left. The size correction (after Kumagai and Oba) uses a static permittivity of 5.4 to 6.7 by axis.", "VASP then ran DD-RSH-CAM on four of the defect's structures and on the perfect cell, with the atoms held. Those are the states that were stable in r²SCAN or might become so, and the hybrid hasn't tested any other charge. The valence-band top is the perfect cell's highest level, moved by r²SCAN's step from its k-point to the true top, and the gap of 7.7 eV is DD-RSH-CAM's by our DFT code. DD-RSH-CAM's share of exact exchange falls from 100% at short range to 46% at long range, which is the inverse of the crystal's electronic permittivity, and is half way between at 0.3 Å.", "A charge more negative than 0 would be unusual for this defect, and isn't counted.", "Only its likeliest places were calculated, so a lower one may have been missed. Only the nearest neighbours are listed, so longer bonds may be left out.", "In our tests on seven alkali halides, DD-RSH-CAM's gap was within 0.45 eV of the measured one in five, and 0.8 and 1.3 eV too wide in the two fluorides. So this gap may be too wide, and levels may lie nearer one edge or both than is given.", "The remaining notes are on the crystal's structure and ground state.", "r²SCAN puts Cu's and Ag's filled d levels too high, so such a compound's gap is typically 1 to 2 eV too narrow, and can close."], "caution": "Some of these results are doubtful; see the notes after them.", "values": {"host_band_gap_eV": 7.69, "stable_charges": [1, 0], "further_charges_may_be_stable": true, "transition_levels": [{"charges": "+1/0", "above_valence_band_eV": 5.94, "below_conduction_band_eV": 1.75}]}, "structure": {"cell": {"a": 3.266, "b": 4.675, "c": 16.746}, "sites": [["Na", "4i", 0, 0, 0.2043], ["Na", "4i", 0, 0, 0.3977], ["Ag", "2a", 0, 0, 0], ["F", "2d", 0.5, 0, 0.5], ["F", "4j", 0.5, 0, 0.1116], ["F", "4j", 0.5, 0, 0.3012]], "relaxed_in": "r²SCAN", "starting_structure": "a calculated one, made by putting other elements into a structure from the Materials Project or the Crystallography Open Database and relaxing it with the learned potential PET-OMat"}, "ground_state": {"method": "r²SCAN", "program": "our DFT code", "energy_above_hull_meV_per_atom": 15, "magnetic_order": "none"}, "notes_on_the_results": {"notes": ["As the Fermi level rises through the gap, the defect's charge seems to go from +1 to 0, then −1. (+1/0) lies 5.94 eV above the valence-band top and 1.75 eV below the conduction-band bottom. (0/−1) isn't settled, and came out 6.30 eV above the valence-band top and 1.39 eV below the conduction-band bottom.", "Counting from the valence-band top, the study from r²SCAN's energies, in HSE06's gap of 3.7 eV, has (+1/0) at 2.10 eV. That puts (+1/0) 1.58 eV below HSE06's conduction-band bottom. That study's energy at a charge of 0 isn't plain r²SCAN's, whose self-interaction tends to spread a carrier. The trapped electron's energy is taken from its orbital, as calculated in the same structure without that carrier. Not all of that study's levels are settled.", "At a charge of +1, it has 4 F at 2.05 to 2.10 Å, 3 Na at 2.45 Å and 1 Ag at 2.50 Å. At a charge of 0, with one unpaired electron and 44% of the atoms' spin on one Ag, it has 4 F at 2.06 to 2.15 Å and 2 Na at 2.49 Å. At a charge of −1, it has 4 F at 2.07 to 2.21 Å and 1 Na at 2.52 Å, and 3 Ag atoms have moved 0.6 to 0.8 Å off their sites.", "With self-interaction taken out, the study in r²SCAN traps an electron 1.58 eV from the conduction-band bottom, at a charge of 0. Methods can differ by half an eV or more on such a carrier, even on one structure.", "At a charge of −1 the defect has more electrons than its kind usually holds. The extra electrons may be trapped on the host's atoms beside it, and no run shows whether they would be lower if trapped far away.", "No starting structure put a second electron into the first one's distortion, so a state with two may lie lower than any here, which would deepen its level or add one."], "on_the_method": {"known_error": "This sort of defect wasn't checked systematically, but donors' levels deeper than 0.1 eV were 0.4 eV from measured ones on average, and anion vacancies' 0.2 eV."}}, "run_times": {"this_property": ["Our DFT code, r²SCAN DFPT permittivity and Born charges with their ground state (10 atoms, 80 k-points, further k-points of its own for the field's response): 8 s on 16 vCPUs (AMD EPYC).", "Our DFT code, RPA@r²SCAN dielectric matrix at one q-point with its ground state (10 atoms, 9 k-points, 1,148 empty bands, 150 eV screening cutoff): 31 s on 16 vCPUs (Intel Xeon).", "Our DFT code, DD-RSH-CAM single point (10 atoms, 100 k-points): 47 s on 16 vCPUs (Intel Xeon).", "Our DFT code, DD-RSH-CAM's screened stand-in single point with band energies (10 atoms, 100 k-points, bands at 1 k-point): 50 s on 16 vCPUs (Intel Xeon).", "Our DFT code, r²SCAN single point (10 atoms, 80 k-points): 6 s on 4 vCPUs (Intel Xeon).", "Our DFT code, HSE06 single point with band energies (10 atoms, 100 k-points, bands at 1 k-point): 17 s on 16 vCPUs (AMD EPYC).", "Our DFT code, r²SCAN single point with band energies (10 atoms, 200 k-points, bands at 4 k-points): 12 s on 4 vCPUs (Intel Xeon).", "Our DFT code, r²SCAN DFPT Γ-point phonons, permittivity and Born charges with their ground state (10 atoms, 80 k-points, further k-points of its own for the field's response): 33 s on 16 vCPUs (Intel Xeon).", "pydefect, finite-size charge corrections, 13 runs: 2 to 3 s each on 4 vCPUs, summing to 27 s.", "Its runs, timed or not, include those on the perfect crystal, and the semilocal search for the defect's structures."]}}